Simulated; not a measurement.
{"material": "amorphous Co₄₁B₂₄Ta₂₀Fe₁₅", "nominal_atomic_percent": {"B": 24.0, "Co": 41.0, "Fe": 15.0, "Ta": 20.0}, "how_its_cells_were_made": "The learned potential PET-OMat-S 1.0 cooled 4 melts of about 100 atoms (starting temperature 3700 to 4300 K) at 100 to 120 K/ps, with its pressure corrected to DFT's, to 45% of their starting temperature, and then to 300 K in a few ps. VASP, in r²SCAN at one k-point, with collinear spin from a ferromagnetic start, then relaxed each glass's atoms and volume at 0 K. So fast a quench leaves more disorder than a real glass has, and the composition may really crystallise or unmix.", "cell": "Number 2 of 4. One cell's values scatter about the glass's.", "atoms_in_the_cell": {"B": 24, "Co": 42, "Fe": 15, "Ta": 20}, "structure": {"method": "A learned potential's quench, relaxed in r²SCAN by VASP.", "cubic_cell_side_angstrom": 10.352, "positions_angstrom": {"B": [[5.3, 9.91, 10.29], [3.01, 6.73, 0.29], [3.63, 10.34, 9.7], [4.81, 6.49, 0.45], [9.29, 3.56, 4.35], [0.1, 8.67, 8.13], [0.34, 1.29, 7.9], [6.12, 1.4, 3.33], [6.68, 4.82, 3.29], [1.82, 3.91, 5.39], [5.57, 3.07, 8.15], [4.9, 7.63, 8.15], [8.5, 6.48, 1.46], [6.19, 3.32, 6.49], [9.77, 2.86, 7.41], [5.25, 6.06, 5.45], [1.28, 6.74, 0.45], [7.36, 10.06, 7.03], [6.13, 9.5, 1.4], [9.06, 1.25, 1.25], [2.38, 0.43, 2.33], [7.43, 4.15, 1.8], [5.69, 0.95, 1.49], [7.22, 2.27, 9.21]], "Co": [[1.75, 5.45, 7.03], [9.87, 6.99, 7.21], [1.83, 1.54, 9.49], [2.77, 8.08, 3.04], [9.38, 6.95, 4.99], [3.86, 6.74, 6.74], [8.39, 4.94, 0.11], [7.41, 0.41, 4.91], [5.62, 9.75, 3.46], [6.44, 1.44, 7.27], [3.52, 1.62, 0.68], [3.88, 4.82, 0.92], [0.42, 2.46, 5.58], [0.64, 4.4, 3.62], [5.7, 9.61, 8.31], [5.34, 1.87, 5.11], [4.01, 9.88, 1.54], [3.71, 3.37, 9.23], [10.13, 4.86, 8.5], [1.87, 4.88, 9.71], [4.55, 7.87, 4.73], [8.65, 1.17, 8.03], [5.42, 1.53, 9.68], [8.66, 5.19, 3.08], [5.45, 4.19, 4.73], [10.14, 10.26, 9.59], [1.63, 1.91, 3.51], [8.36, 8.89, 8.27], [1.67, 0.58, 6.35], [4.04, 1.45, 3.03], [0.92, 9.71, 3.42], [3.12, 3.89, 3.62], [4.03, 8.33, 9.84], [7.38, 2.4, 0.9], [0.1, 5.21, 1.07], [4.11, 5.93, 9.04], [7.56, 0.41, 2.38], [7.7, 8.31, 1.76], [3.02, 2.26, 5.37], [3.64, 9.04, 7.11], [7.5, 2.88, 3.52], [0.71, 1.07, 1.35]], "Fe": [[1.85, 9.85, 8.41], [4.56, 5.86, 3.2], [5.92, 5.37, 7.53], [2.23, 5.91, 2.11], [1.56, 3.12, 7.69], [6.47, 5.95, 1.62], [8.33, 2.41, 5.88], [9.52, 3.2, 2.04], [8.07, 6.04, 8.36], [7.85, 3.65, 7.87], [5.49, 9.88, 5.89], [10.17, 4.73, 6.06], [9.61, 9.59, 1.56], [4.99, 7.84, 2.01], [8.78, 9.0, 3.97]], "Ta": [[6.07, 4.39, 9.94], [3.87, 4.18, 6.72], [1.86, 3.3, 1.44], [2.44, 6.05, 4.69], [3.23, 10.13, 4.56], [1.75, 9.09, 0.72], [6.71, 7.73, 6.63], [9.85, 2.63, 9.78], [1.39, 8.25, 5.82], [3.89, 1.29, 7.57], [9.68, 10.06, 6.33], [9.59, 1.22, 3.66], [0.08, 7.24, 2.74], [6.87, 7.14, 3.85], [6.58, 7.59, 9.83], [7.63, 4.99, 5.5], [1.9, 7.27, 8.59], [5.26, 3.31, 2.19], [7.59, 0.08, 10.13], [9.65, 7.53, 10.05]]}}, "density": {"method": "The volume that VASP's r²SCAN gave after the learned potential's quench.", "known_error": "Against 31 measured amorphous metals it was 3% high on average, and its root-mean-square error in a change was 9%.", "g_per_cm3": 10.8}}